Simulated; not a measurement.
{"film": "HfSi", "face": "HfSi(210)", "precursor": "HfCl4", "co_reactants": ["SiH3N(CH3)2"], "about": "A calculated cycle of thermal atomic layer deposition (ALD), in growth on one face of the film itself, so it says nothing of nucleation on another material. Its values are calculated, and use a measurement only where they say so. The precursor and the process may never have been tried, and volatility wasn't calculated. * marks an adsorbed species, (g) a gas and (s) a solid. Formulas show which atoms are joined, and no multiple bonds.", "caveat": "In rev-vdW-DF2's tests of this slab with Cl, CO and an adatom, a finer k-mesh than the energies' moved an energy of adsorption by up to 0.004 eV (0.2%), a wider cell (where the site was the same) by 0.009 eV (0.5%), and more held layers by 0.07 eV (4.1%), where the percentages are of those energies' mean size.", "series": ["Thermal ALD on HfSi(210) with SiH3N(CH3)2, in which the metal's precursor changes", "Thermal ALD on HfSi(210) from HfCl4, in which the co-reactant changes", "Thermal ALD from HfCl4 and SiH3N(CH3)2, in which the film or its face changes"], "conditions": "HfCl4 at 10 Pa for 2 s, then SiH3N(CH3)2 at 100 Pa for 10 s, each followed by 5 s in vacuum.", "method": {"slab": "The slab was cut from the crystal at rev-vdW-DF2's lattice (a = 6.878, b = 3.778, c = 5.234 Å), and is 6.0 Å thick, with its lowest 42% of atoms held and Si outermost. In rev-vdW-DF2 it had the lowest surface energy of 39 endings of 9 low-index faces that aren't polar, each in its smallest cell, at chemical potentials midway between those of the film's equilibria with its two neighbouring solids.", "dft": "Plane-wave PAW DFT in our DFT code. Each adsorbed fragment and each step was calculated alone on a slab about 11 to 14 Å wide. Learned potentials proposed poses and paths, and rev-vdW-DF2 gave the structures and the adsorbates' harmonic vibrations. r²SCAN+rVV10, optB88-vdW and RPBE are single points on those. optB88-vdW is close kin to rev-vdW-DF2, so their agreement shows little. RPBE has no dispersion, and can leave a molecule unbound on those structures, which acts as a false barrier to its landing, so its kinetics means little for bulky precursors.", "network": "The steps were listed by rule: the loss of each ligand, the scissions of small fragments, chosen transfers of H and of ligands, and the ways to volatile products. A step outside that list may be faster. A metal complex or silane that any of our cycles doses is taken only in the pose in which it lands, even where a step makes it on the face. Some have a form that is lower by 0.2 to about 2 eV, so such a step can be far too slow. A larger ligand breaks down only by the one or two routes that a rough search with the learned potential PET-MAD found easiest, and takes H in one order. That choice matters: for one Ru precursor, adding other cycles' carbon fragments cut the growth 7 to 600 times, and the precursor's own deposition thousands of times.", "rates": "Harmonic transition-state theory, on the adsorbates' own modes less a saddle's lowest, with those under 50 cm⁻¹ raised to that, and ideal gases with their full entropy. There's no tunnelling, and equivalent paths count once. Diffusion and a molecule's landing in its adsorbed state are assumed to have no barrier. An atom joins or leaves a solid, with no barrier, as a bare adatom. On a flat face a lone one usually lies well above the solid, so the last ligand may leave more easily at a real step or island. A metal atom can also do so with one of the face's O, as at a kink, and in a further run with one halogen. Either can give etching, which may or may not be real. Where DFT's layers of a compound film's own elements, or of Al or Zn, gather into islands, atoms also pass straight between those and the solids, which can speed etching as well as growth, though a step's values are a lone adatom's. Other atoms first have to leave theirs.", "simulation": "Our own mean-field rate equations, with 15 sites a nm² and nothing fitted to measurements, ran from the clean face for up to 100 cycles. Residues can go on building up for thousands, so even a growth that isn't marked as still changing may later fall, or stop. By-products never return, one with a metal, Si or B but no C or H leaves no faster than its vapour pressure in that functional allows (where it isn't also a reactant, and the calculated solids and 100 Pa of O2 can make it up; RPBE's is often many powers of ten above the others', and can give false etching), and the face keeps its structure. In a cycle, residues stay on top and block the face, and a solid that their chemical potentials favour is only noted. The precursor was also run by itself, on the steps that all its cycles on this face share, and once more with its metal's carbides, nitrides, oxides and phosphides free to grow and one atomic layer of the film within reach. Any carbon of its own can also become graphite, with no barrier, in a third such run, and in no other. In those three its own O, and its N except on a nitride, are crowded as its other fragments are. No other solid has a surface of its own, so the model can miss the growth of an oxide that ends a real window. The cycles ended sooner only where they repeated exactly, or were very slow to integrate. Any others are marked as still changing if their deposit varied by over 5% plus 0.005 atoms a nm² in the last 30, unless they swing. A swing's mean can depend on the time steps. The metal and each calculated compound of the film's two elements can grow, with no barrier to nucleation or to mixing, though a bare metal atom reaches a compound only through its pure solid, and one atomic layer of the earlier film can react in each cycle, or in the whole of a reactant's run by itself. Many windows rest on that depth. Si or B that nothing takes up stays adsorbed, so its dose limits itself by assumption. Bare foreign adatoms that are under 1e-20 a site name no solid, unless the face also holds islands of them, or bare carbon chains.", "crowding": "A fragment's binding weakens as in DFT's layers of it, or of one with the same two or more atoms other than H, and steeply beyond the densest, which a small cell can make too sharp for a large ligand. Any other, and NH3, is raised by the layer's spreading pressure times its van der Waals footprint, and if it's volatile by at most its binding. Any attraction in DFT's layers is left out, unless single atoms gather into islands. A gas with a calculated vapour pressure counts as volatile above 1e-4 Pa, a sharp switch that can itself start or stop the growth. Only this cycle's own layers lend their curves, so another cycle on this face may crowd the same fragment differently. A molecule that may lie on top of the layer takes almost no room, so one that evaporates slowly can pile up past a layer. A metal complex's saddle is raised as its reactants are, and any other by the mean of its two sides. There are no hydrogen bonds between unlike species, so NH3 and H2O are hindered too much. In 5678 of our rev-vdW-DF2 calculations of a fragment or a saddle in a layer of another, made after this rule was chosen, the mean rise was 0.52 eV, and 0.80 eV by this rule, whose mean error was 0.50 eV (77% of the rises' mean size). 40% of those layers were of O, CO, Cl or F, and 75% on pure metals. A full layer can jam, since a step's products need their whole size in it, which can give a false lack of growth. Growth can be very sensitive to those sizes: making one residue 7% smaller cut one cycle's a hundredfold, and giving fragments that differ only in H their own sizes, in place of one, moved some onsets by over 200 K, in several functionals alike. The model also assumes that H crowds only H, that bare metal atoms crowd only each other, that a co-reactant's own O, N, halogen, Si, B, Al or Zn species crowd only each other (but for O beside a halide or oxide precursor), and that all the rest crowd each other. In DFT's layers those groups do crowd each other. The assumption stands in for a real layer's defects and for reactions on top of it, so the groups' amounts can add up to more than a real face holds. One further run has a single group. Where a layer was calculated in two cells, and its lone fragment binds more strongly in the wider one than in the narrower, that gain is left out, as is any smaller repulsion."}, "checks_against_measurements": ["This model missed our pass mark against published processes (70% of each outcome right, and temperatures within 50 K, better than guessing their median and 75% in order). So did an earlier version, whose cases guided its changes. It ran at its own doses, on flat faces, and is fitted to no case, but wasn't built blind to any. Growth counted, self-limited or not, at any temperature that the paper tried, unless one foreign solid stayed favoured. The figures are rev-vdW-DF2's. Its new cases are too few for a pass. Of 6 processes that grew the metal, it grew it in 3, but all of those are just old cases with one more dose. In 6 that grew an oxide or a nitride, it grew no metal, but nothing else either. For 7 precursors, its temperatures of decomposition were a mean 219 K from the published ones (42% of the absolute temperature; +162 K with its sign), or 120 K (23%; +40 K) if their carbon can become graphite, against 85 K for guessing their median. Many of the published ones are only upper bounds, and one is disputed. On the old cases, which are no test of the changes, it grew the metal in 19 of the 24 that did (RPBE in 4, and rev-vdW-DF2 in 2 if every adsorbate crowds every other), and wrongly in 3 of the 11 that didn't. It was off by 78 K (16%; +58 K) in 18 lowest reported temperatures of growth, against 47 K for guessing, and by 267 K (50%; +255 K) in 8 of decomposition, or 126 K (24%; +37 K) with graphite, against 86 K. Temperatures outside 50 to 650 °C count as those ends, and without graphite 9 of the 15 precursors didn't decompose below 650 °C. Most of the processes that grew the metal burn the ligands of Ru, Rh or Ir, and none confirms the model's growth from a chloride, or of a silicide or an aluminide.", "The model also missed our pass mark on published processes for Co, Cu, Ni, Pt, W and four nitrides, with no silicide or aluminide among them. They were listed beforehand, but the model was then changed after runs on closely related cycles, and a few weren't calculated. In rev-vdW-DF2 it grew the metal in 13 of 15 that did (7 if every adsorbate crowds every other, and 4 in RPBE), though two of those were only a Cu precursor's own decomposition. The count stayed at 13 until more of nitrogen's steps were added, which made it 14, but that came after these results had been seen, so the gain is no test. It grew the metal in just 2 of 12 more that had been set aside as poorer tests. It grew a conducting nitride in 2 of 10 that did, and only from 450 °C. Of 28 that gave an oxide, another nitride or nothing, it wrongly grew the conductor in 11 (4 with that crowding), and nothing in 14. With O₂ or O₃ as the only co-reactant, all 12 processes of Co, Cu, Ni and W really gave oxides, but it gave the metal in 7. It was off by a mean 122 K (23% of the absolute temperature; +89 K with its sign) in 11 lowest reported temperatures of growth, most of all on the nitrides, against 79 K for guessing their median. In 11 temperatures of decomposition, many only bounds and none on Cu or Ni, it was off by 264 K (51%; +264 K), or 135 K (26%; +84 K) with graphite, against 66 K. Those figures count as 650 °C the 2 that didn't grow below that, and the 7 that didn't decompose (1 with graphite).", "Against the tabulated enthalpies of 26 whole reactions of 12 precursors (halides, carbonyls and RuO₄), for each molecule of precursor, the mean absolute error was 1.57 eV (47% of the mean size) in rev-vdW-DF2, 1.59 (47%) in r²SCAN+rVV10, 1.94 (57%) in optB88-vdW and 1.76 (52%) in RPBE. Every one was too far uphill in every method, so the methods' spread doesn't show this error. VASP repeated three of them in all but RPBE, and was a further 0.05 to 0.36 eV uphill (2% to 13% of the error). In rev-vdW-DF2, 93 differences between them of over 0.3 eV (5.1 on average) were 15% off, and 95% had the right sign. So rev-vdW-DF2 missed our pass mark (0.5 eV and 15%). For 3 that burn two precursors' ligands, the mean absolute error was 5.53 eV (8.9% of the mean size) in rev-vdW-DF2, 4.46 (7.1%) in r²SCAN+rVV10, 5.67 (9.1%) in optB88-vdW and 4.88 (7.8%) in RPBE. So rev-vdW-DF2 missed our pass mark (the same).", "Against 15 barriers of small molecules on Ru, Rh, Ir and NiAl, derived from measurements (three are those of functionals that match molecular beams, one of them RPBE), the mean absolute error was 0.41 eV (46% of the mean size) in rev-vdW-DF2, 0.50 (55%) in r²SCAN+rVV10, 0.35 (39%) in optB88-vdW and 0.16 (18%) in RPBE. On average rev-vdW-DF2 put the 7 from the gas 0.56 eV (77%) too low, the 5 splittings on the surface 0.29 eV (31%) too low and the 3 recombinations 0.28 eV (22%) too high. In rev-vdW-DF2, 29 differences between them of over 0.2 eV (0.87 on average) were 58% off, and 86% had the right sign. So rev-vdW-DF2 missed our pass mark (0.2 eV and 25%, with differences under 50% off and 85% right in sign). RPBE met it. Trends between faces are barely tested. No measured case had a halogen, a precursor or a large ligand, or was on Mo or a silicide.", "Against 9 binding energies of H, O and small molecules on Ru, Rh and Ir, derived from measurements, the mean absolute error was 0.33 eV (29% of the mean size) in rev-vdW-DF2, 0.49 (43%) in r²SCAN+rVV10, 0.33 (29%) in optB88-vdW and 0.29 (25%) in RPBE. In rev-vdW-DF2, all of them were too strong. RPBE's error is mostly that of NH₃ and two alkanes, which it binds too weakly or not at all. In rev-vdW-DF2, 7 differences between them of over 0.2 eV (0.61 on average) were 25% off, and 100% had the right sign. So rev-vdW-DF2 missed our pass mark (0.2 eV and 25%, with differences under 50% off and 85% right in sign). Trends between faces are barely tested. No measured case had a halogen, a precursor or a large ligand, or was on Mo or a compound."], "this_network": {"fragments": 69, "steps": {"with a saddle": 107, "with no saddle on their lowest proposed path": 1, "with an estimated top": 1, "dropped, since a fragment of theirs falls apart by itself": 2, "left out for want of a value": 1}, "layers": 17, "left_out": ["SiCl* + H* → HCl* + Si*"]}, "how_steps_are_given": "Each functional's list is the reaction energy and the barrier (electronic, in eV), and log10 of the rate constant per second at 200, 300 and 400 °C. All are for the bare face, and count from reactants that lie apart, so crowding changes them. A rate is the constant times each reactant's coverage, and a landing's is for one site at its dose's pressure. The bonds and the prefactor are rev-vdW-DF2's, and the prefactor goes with the electronic barrier at 300 °C. The lists of fastest steps rank only scissions, chosen transfers and desorption, and not additions or most other reverse steps, which may be faster.", "cycle": {"simulation": "rev-vdW-DF2's at 400 °C", "outcome": "no growth of HfSi, with solid SiC favoured", "route": "A closed route for one unit of film, which doesn't run at any useful rate. It's pieced together from the commonest steps in any of that simulation's cycles, with a preference for taking up a co-reactant and for ordinary by-products.", "net": {"reaction": "HfCl4(g) + 3 SiH3N(CH3)2(g) → HfSi(s) + 3 HN(CH3)2(g) + 2 SiCl2(g) + 3 H2(g)", "electronic energy, and free energy at 200, 300 and 400 °C with each gas at 1 bar, in eV": {"rev-vdW-DF2": [4.14, 1.77, 1.27, 0.78], "r²SCAN+rVV10": [4.86, 2.48, 1.98, 1.49], "optB88-vdW": [4.6, 2.22, 1.72, 1.23], "RPBE": [4.0, 1.62, 1.13, 0.64]}, "agreement": "The functionals agree on the sign at 300 °C, where they differ by up to 0.85 eV, or 56% of its mean size."}, "doses": [{"dose": "HfCl4", "sum": "HfCl4(g) + 3 Cl* + 2 Si* → HfCl3* + 2 SiCl2(g)", "steps": [{"step": "HfCl4(g) → HfCl4*", "rev-vdW-DF2": [-2.69, 0.0, 3.7, 3.6, 3.6], "r²SCAN+rVV10": [-2.87, 0.0, 3.7, 3.6, 3.6], "optB88-vdW": [-2.71, 0.0, 3.7, 3.6, 3.6], "RPBE": [-1.09, 0.0, 3.7, 3.6, 3.6]}, {"step": "HfCl4* → HfCl3* + Cl*", "rev-vdW-DF2": [0.08, 0.4, 8.4, 9.2, 9.7], "r²SCAN+rVV10": [0.07, 0.42, 8.2, 9.0, 9.5], "optB88-vdW": [0.05, 0.38, 8.7, 9.4, 9.8], "RPBE": [-0.21, 0.44, 8.0, 8.8, 9.4], "bonds_at_the_saddle": "Hf–Cl 3.12 Å", "log10_prefactor": 12.7}, {"step": "Cl* + Si* → SiCl*", "times": "2", "rev-vdW-DF2": [0.46, 0.61, 5.9, 7.1, 7.8], "r²SCAN+rVV10": [0.58, 0.75, 4.4, 5.8, 6.8], "optB88-vdW": [0.44, 0.62, 5.8, 6.9, 7.7], "RPBE": [0.55, 0.74, 4.5, 5.9, 6.8], "bonds_at_the_saddle": "Si–Cl 2.59 Å", "log10_prefactor": 12.4}, {"step": "SiCl* + Cl* → SiCl2*", "times": "2", "rev-vdW-DF2": [0.29, 0.39, 8.6, 9.3, 9.8], "r²SCAN+rVV10": [0.3, 0.48, 7.7, 8.5, 9.2], "optB88-vdW": [0.36, 0.42, 8.2, 9.0, 9.5], "RPBE": [0.42, 0.53, 7.1, 8.1, 8.8], "bonds_at_the_saddle": "Si–Cl 2.88 Å", "log10_prefactor": 12.7}, {"step": "SiCl2* → SiCl2(g)", "times": "2", "rev-vdW-DF2": [2.66, 2.66, -10.6, -5.8, -2.5], "r²SCAN+rVV10": [2.86, 2.86, -12.6, -7.5, -4.0], "optB88-vdW": [2.62, 2.62, -10.1, -5.4, -2.2], "RPBE": [1.68, 1.68, -0.1, 2.8, 4.8], "log10_prefactor": 17.6}]}, {"dose": "SiH3N(CH3)2", "sum": "HfCl3* + 3 SiH3N(CH3)2(g) → HfSi(s) + 3 HN(CH3)2(g) + 3 H2(g) + 3 Cl* + 2 Si*", "steps": [{"step": "SiH3N(CH3)2(g) → SiH3N(CH3)2*", "times": "3", "rev-vdW-DF2": [-1.79, 0.0, 5.0, 4.9, 4.9], "r²SCAN+rVV10": [-1.91, 0.0, 5.0, 4.9, 4.9], "optB88-vdW": [-1.76, 0.0, 5.0, 4.9, 4.9], "RPBE": [-0.61, 0.0, 5.0, 4.1, 3.5]}, {"step": "SiH3N(CH3)2* → SiH2N(CH3)2* + H*", "times": "3", "rev-vdW-DF2": [-0.23, 0.1, 12.8, 12.9, 12.9], "r²SCAN+rVV10": [-0.25, 0.13, 12.4, 12.6, 12.7], "optB88-vdW": [-0.17, 0.12, 12.6, 12.7, 12.8], "RPBE": [-0.15, 0.12, 12.6, 12.7, 12.8], "bonds_at_the_saddle": "Si–H 2.04 Å", "log10_prefactor": 13.8}, {"step": "SiH2N(CH3)2* → SiHN(CH3)2* + H*", "times": "3", "rev-vdW-DF2": [0.05, 0.29, 10.9, 11.3, 11.6], "r²SCAN+rVV10": [0.11, 0.35, 10.2, 10.8, 11.2], "optB88-vdW": [0.06, 0.32, 10.5, 11.0, 11.4], "RPBE": [0.08, 0.3, 10.7, 11.2, 11.5], "bonds_at_the_saddle": "Si–H 2.07 Å", "log10_prefactor": 13.8}, {"step": "SiHN(CH3)2* → SiN(CH3)2* + H*", "times": "3", "rev-vdW-DF2": [0.22, 0.56, 7.8, 8.8, 9.5], "r²SCAN+rVV10": [0.31, 0.68, 6.6, 7.8, 8.6], "optB88-vdW": [0.26, 0.61, 7.4, 8.4, 9.1], "RPBE": [0.33, 0.66, 6.9, 8.0, 8.8], "bonds_at_the_saddle": "Si–H 2.10 Å", "log10_prefactor": 13.7}, {"step": "SiN(CH3)2* → N(CH3)2* + Si*", "times": "3", "rev-vdW-DF2": [0.33, 0.82, 5.3, 6.7, 7.8], "r²SCAN+rVV10": [0.32, 0.93, 4.1, 5.8, 7.0], "optB88-vdW": [0.34, 0.83, 5.1, 6.6, 7.7], "RPBE": [0.1, 0.76, 5.9, 7.2, 8.2], "bonds_at_the_saddle": "N–Si 2.78 Å", "log10_prefactor": 13.9}, {"step": "HfCl3* → HfCl2* + Cl*", "rev-vdW-DF2": [0.56, 0.81, 3.7, 5.1, 6.2], "r²SCAN+rVV10": [0.69, 0.95, 2.1, 3.9, 5.1], "optB88-vdW": [0.85, 3.2, 4.8, 5.9], "RPBE": [0.62, 1.06, 1.0, 3.0, 4.4], "bonds_at_the_saddle": "Hf–Cl 3.42 Å", "log10_prefactor": 12.3}, {"step": "N(CH3)2* + H* → HN(CH3)2*", "times": "3", "rev-vdW-DF2": [-0.41, 0.69, 5.8, 7.1, 8.0], "r²SCAN+rVV10": [-0.51, 0.68, 5.9, 7.1, 8.0], "optB88-vdW": [-0.38, 0.74, 5.3, 6.7, 7.6], "RPBE": [-0.47, 0.68, 5.9, 7.2, 8.0], "bonds_at_the_saddle": "N–H 1.59 Å", "log10_prefactor": 13.1}, {"step": "HN(CH3)2* → HN(CH3)2(g)", "times": "3", "rev-vdW-DF2": [1.54, 1.54, 1.4, 4.0, 5.8], "r²SCAN+rVV10": [1.65, 1.65, 0.2, 3.0, 5.0], "optB88-vdW": [1.59, 1.59, 0.8, 3.6, 5.4], "RPBE": [0.79, 0.79, 9.4, 10.7, 11.5], "log10_prefactor": 17.6}, {"step": "HfCl2* → HfCl* + Cl*", "rev-vdW-DF2": [1.06, 1.35, -1.1, 1.4, 3.1], "r²SCAN+rVV10": [1.22, 1.5, -2.7, 0.1, 2.0], "optB88-vdW": [1.03, 1.35, -1.1, 1.4, 3.1], "RPBE": [0.99, 1.22, 0.3, 2.6, 4.2], "bonds_at_the_saddle": "Hf–Cl 3.23 Å", "log10_prefactor": 13.3}, {"step": "HfCl* → Hf* + Cl*", "rev-vdW-DF2": [0.97, 1.15, 0.5, 2.6, 4.1], "r²SCAN+rVV10": [1.14, 1.3, -1.2, 1.2, 2.9], "optB88-vdW": [0.94, 1.16, 0.4, 2.5, 4.0], "RPBE": [0.93, 1.25, -0.6, 1.7, 3.4], "bonds_at_the_saddle": "Hf–Cl 3.28 Å", "log10_prefactor": 12.7}, {"step": "2 H* → H2*", "times": "3", "rev-vdW-DF2": [0.09, 0.67, 6.5, 7.7, 8.6], "r²SCAN+rVV10": [0.1, 0.71, 6.1, 7.4, 8.3], "optB88-vdW": [0.05, 0.66, 6.6, 7.8, 8.6], "RPBE": [-0.03, 0.62, 7.1, 8.2, 9.0], "bonds_at_the_saddle": "H–H 1.29 Å", "log10_prefactor": 13.6}, {"step": "H2* → H2(g)", "times": "3", "rev-vdW-DF2": [0.38, 0.38, 11.0, 11.6, 11.9], "r²SCAN+rVV10": [0.44, 0.44, 10.4, 11.1, 11.5], "optB88-vdW": [0.37, 0.37, 11.2, 11.7, 12.1], "RPBE": [0.18, 0.18, 13.0, 13.1, 13.1], "log10_prefactor": 14.9}, {"step": "Hf* → Hf(s)", "reaction_energy_eV": {"rev-vdW-DF2": -1.46, "r²SCAN+rVV10": -1.71, "optB88-vdW": -1.49, "RPBE": -1.51}}, {"step": "1/2 Hf(s) + Si* → 1/2 HfSi2(s)", "times": "2", "reaction_energy_eV": {"rev-vdW-DF2": -0.97, "r²SCAN+rVV10": -1.07, "optB88-vdW": -0.96, "RPBE": -0.96}}, {"step": "HfSi2(s) → HfSi(s) + Si*", "reaction_energy_eV": {"rev-vdW-DF2": 0.21, "r²SCAN+rVV10": 0.19, "optB88-vdW": 0.21, "RPBE": 0.19}}]}]}, "competing_reactions": {"fastest_steps_of_each_reactant_and_ligand": {"HfCl4*": [{"step": "HfCl4* → HfCl3* + Cl*", "values": "as above"}, {"step": "HfCl4* + SiH3* → HfCl3* + SiH3Cl*", "rev-vdW-DF2": [0.5, 0.88, 3.3, 5.0, 6.2], "r²SCAN+rVV10": [0.53, 1.01, 2.0, 3.9, 5.3], "optB88-vdW": [0.53, 0.82, 4.0, 5.5, 6.6], "RPBE": [0.3, 1.02, 1.9, 3.8, 5.2], "bonds_at_the_saddle": "Hf–Cl 3.21 Å, Cl–Si 3.08 Å", "log10_prefactor": 12.8}, {"step": "HfCl4* + Si* → HfCl3* + SiCl*", "rev-vdW-DF2": [0.54, -3.3, -0.5, 1.4], "r²SCAN+rVV10": [0.65, 1.63, -4.8, -1.8, 0.3], "optB88-vdW": [0.49, 1.49, -3.3, -0.6, 1.4], "RPBE": [0.34, 1.53, -3.7, -0.9, 1.1], "bonds_at_the_saddle": "Hf–Cl 3.77 Å, Cl–Si 2.15 Å", "log10_prefactor": 12.5}, {"step": "HfCl4* → HfCl4(g)", "rev-vdW-DF2": [2.69, 2.69, -10.3, -5.5, -2.2], "r²SCAN+rVV10": [2.87, 2.87, -12.2, -7.1, -3.5], "optB88-vdW": [2.71, 2.71, -10.5, -5.6, -2.3], "RPBE": [1.09, 1.09, 6.8, 8.6, 9.8], "log10_prefactor": 18.2}], "SiH3N(CH3)2*": [{"step": "SiH3N(CH3)2* → SiH2N(CH3)2* + H*", "values": "as above"}, {"step": "SiH3N(CH3)2* → N(CH3)2* + SiH3*", "rev-vdW-DF2": [0.16, 7.3, 8.3, 9.0], "r²SCAN+rVV10": [0.2, 0.63, 6.7, 7.8, 8.6], "optB88-vdW": [0.16, 0.63, 6.7, 7.8, 8.5], "RPBE": [-0.01, 0.65, 6.5, 7.6, 8.4], "bonds_at_the_saddle": "N–Si 2.40 Å", "log10_prefactor": 13.3}, {"step": "SiH3N(CH3)2* → SiH3N(CH3)2(g)", "rev-vdW-DF2": [1.79, 1.79, 0.3, 3.4, 5.7], "r²SCAN+rVV10": [1.91, 1.91, -0.9, 2.5, 4.8], "optB88-vdW": [1.76, 1.76, 0.6, 3.7, 5.9], "RPBE": [0.61, 0.61, 12.9, 13.1, 13.1], "log10_prefactor": 19.2}]}, "the_precursor_alone": {"about": "One dose and purge of the precursor on the clean face at 400 °C, in rev-vdW-DF2's simulation.", "gases_given_off_less_taken_up_per_nm2": {"HfCl4(g)": -1.1}, "left_on_each_nm2": {"Cl*": 0.98, "HfCl3*": 0.97, "HfCl4*": 0.098, "Si*": 0.06}, "one_of_its_routes": "HfCl4(g) → HfCl3* + Cl*", "steps": [{"step": "HfCl4(g) → HfCl4*", "values": "as above"}, {"step": "HfCl4* → HfCl3* + Cl*", "values": "as above"}]}, "by_thermodynamics": {"about": "Each reactant's most favourable overall reaction by itself or with the film, whatever its rate, among the calculated solids and this network's gases, by rev-vdW-DF2's free energy at 300 °C.", "HfCl4": "none", "SiH3N(CH3)2": {"reaction": "7 HfSi(s) + SiH3N(CH3)2(g) → 4 HfSi2(s) + 2 HfC(s) + HfN(s) + 9/2 H2(g)", "electronic energy, and free energy at 200, 300 and 400 °C with each gas at 1 bar, in eV": {"rev-vdW-DF2": [-2.28, -4.82, -5.18, -5.56], "r²SCAN+rVV10": [-1.86, -4.4, -4.76, -5.14], "optB88-vdW": [-2.41, -4.95, -5.31, -5.69], "RPBE": [-0.63, -3.18, -3.54, -3.92]}, "agreement": "The functionals agree on the sign at 300 °C, where they differ by up to 1.77 eV, or 38% of its mean size."}}, "decomposition_in_the_gas": {"method": "Single points in Gaussian bases in our DFT code, on PBE0-D3(BJ) structures, for the single steps that a search with the learned potential OrbMol-v2 found likeliest. Saddles have transition-state theory's rates, and bonds that break without one a ceiling, from rejoining at every collision. The rates are for 10 Pa of the vapour in 100 Pa of N2, and are forward ones alone, so less is lost where the products rejoin. Surfaces, chains and routes of several steps aren't counted, and can be far faster. Against 5 measured rates of silanes' and aluminium alkyls' eliminations at high pressure, the rates were off by a mean factor of 18.1 in ωB97M-V, 19.8 in PBE0-D3(BJ) and 86.0 in r²SCAN-D4. As free-energy barriers, in ωB97M-V, 8 differences between them of over 0.2 eV (0.68 on average) were 29% off, and 100% had the right sign. So ωB97M-V missed our pass mark (tenfold, with differences under 50% off and 85% right in sign). No transition metal's rate was checked, nor the slowing at low pressure. These rates aren't in the simulation.", "HfCl4": {"fastest_at_400_°C": "HfCl4 → HfCl3 + Cl", "log10 of a ceiling on the calculated channels' forward rate per second at 200, 300 and 400 °C": {"ωB97M-V": [-38.3, -28.7, -22.1], "PBE0-D3(BJ)": [-37.9, -28.4, -21.9], "r²SCAN-D4": [-38.5, -28.9, -22.3], "ωB97M(2)": [-38.2, -28.6, -22.1], "CCSD(T)": [-38.0, -28.5, -22.0]}}, "SiH3N(CH3)2": {"fastest_at_400_°C": "SiH3N(CH3)2 → SiHN(CH3)2 + H2", "log10 of the calculated channels' forward rate per second at 200, 300 and 400 °C": {"ωB97M-V": [-14.8, -9.8, -6.3], "PBE0-D3(BJ)": [-13.4, -8.7, -5.3], "r²SCAN-D4": [-12.9, -8.3, -4.9], "ωB97M(2)": [-15.8, -10.6, -7.0], "CCSD(T)": [-15.0, -10.0, -6.5]}}}}, "simulated_growth": {"about": "Simulated every 25 °C. Growth is the metal's atoms a nm² in the last cycle, and counts from 0.15. It's unlimited, as in chemical vapour deposition, if it's over 30 or if a dose of the precursor by itself still deposits over a quarter as much after 200 to 1,900 s of it, on the shared steps, which lack any traps or routes that this cycle's add. That deposit may then still be changing, by tenfold or more. What one reactant deposits otherwise is named at about that share, and etching is a net loss of the metal. Such rates assume an endless supply of gas. Self-limited growth needn't be saturated, since the cycle may clear the residues that stop a reactant by itself. A window is where growth is self-limited, the metal's share of the deposit is within 9 at.% of the film's, the precursor doesn't go on depositing with its residues, and no foreign solid is named. One is named only if it's favoured at the end of every dose (in unlimited growth, of the precursor's), among the elements and the incomplete set of compounds, nearly all binary, that were calculated. The face also has to hold over one atom a nm² of each of its foreign elements, even if only in whole ligands, so a solid may be favoured within a window too. Of several, the one that gains most for each of its atoms is named, though another may be more stable. All four functionals put every checked deposition from a halide, a carbonyl or RuO4 too far uphill, by about half of its enthalpy's mean size, so a lack of growth, or etching, may be false even where they agree.", "rev-vdW-DF2": {"outcomes": {"50 °C": "no growth of HfSi, with solid C favoured", "75 °C": "no growth of HfSi, with solid SiC favoured", "100 °C": "no growth of HfSi, with solid Si3N4 favoured", "125 to 450 °C": "no growth of HfSi, with solid SiC favoured", "475 to 650 °C": "no growth of HfSi, with solid C favoured"}, "°C": [100, 150, 200, 250, 300, 350, 400], "Hf in a cycle": [0, 0, 0, 0, 0, 0, 0], "Si in a cycle": [0, 0, 0, 0, 0, 0, 0], "Hf from the precursor alone": [0, 0, 0, 0, 0, 0, 0], "still_changing_in_the_last_cycle": "450 °C", "at_400_°C_where_the_cycles_give_no_growth": {"left_on_each_nm2": {"Si*": 15, "HfCl3*": 1.2, "C2*": 1.1}, "most_limiting_step": "HfCl4* → HfCl4(g), in the dose and purge of SiH3N(CH3)2. Its barrier on the bare face is 2.69 eV. Made ten times faster both ways, it raises the growth a few cycles later from 0.0017 to 0.0077, the most of 25 tried that pile up no residue. Over the last 20 of 200 more cycles the mean growth is 0.0049 with that haste, and 0.0018 without."}}, "r²SCAN+rVV10": {"outcomes": {"50 °C": "no growth of HfSi", "75 to 125 °C": "no growth of HfSi, with solid SiC favoured", "150 to 375 °C": "no growth of HfSi", "400 to 575 °C": "no growth of HfSi, with solid SiC favoured", "600 to 650 °C": "no growth of HfSi, with solid C favoured"}, "°C": [100, 150, 200, 250, 300, 350, 400], "Hf in a cycle": [0, 0, 0, 0, 0, 0, 0], "Si in a cycle": [0, 0, 0, 0, 0, 0, 0], "Hf from the precursor alone": [0, 0, 0, 0, 0, 0, 0], "at_400_°C_where_the_cycles_give_no_growth": {"left_on_each_nm2": {"Si*": 15, "HfCl3*": 1.2, "Cl*": 0.63, "C2*": 0.56}}}, "optB88-vdW": {"outcomes": {"50 °C": "no growth of HfSi, with solid C favoured", "75 to 100 °C": "no growth of HfSi, with solid Si3N4 favoured", "125 to 175 °C": "no growth of HfSi, with solid SiC favoured", "200 to 275 °C": "no growth of HfSi, with solid Si3N4 favoured", "300 to 450 °C": "no growth of HfSi, with solid SiC favoured", "475 to 650 °C": "no growth of HfSi, with solid C favoured"}, "°C": [100, 150, 200, 250, 300, 350, 400], "Hf in a cycle": [0, 0, 0, 0, 0, 0, 0], "Si in a cycle": [0, 0, 0, 0, 0, 0, 0], "Hf from the precursor alone": [0, 0, 0, 0, 0, 0, 0], "at_400_°C_where_the_cycles_give_no_growth": {"left_on_each_nm2": {"Si*": 15, "HfCl3*": 1.5, "C2*": 0.9, "N*": 0.11}, "most_limiting_step": "HfCl4* → HfCl4(g), in the dose and purge of SiH3N(CH3)2. Its barrier on the bare face is 2.71 eV. Made ten times faster both ways, it raises the growth a few cycles later from 0.0011 to 0.0064, the most of 27 tried that pile up no residue. Over the last 20 of 200 more cycles the mean growth is 0.0038 with that haste, and 0.0014 without."}}, "RPBE": {"outcomes": {"50 °C": "no growth of HfSi, with solid SiC favoured", "75 to 650 °C": "no growth of HfSi"}, "°C": [100, 150, 200, 250, 300, 350, 400], "Hf in a cycle": [0, 0, 0, 0, 0, 0, 0], "Si in a cycle": [0, 0, 0, 0, 0, 0, 0], "Hf from the precursor alone": [0, 0, 0, 0, 0, 0, 0], "at_400_°C_where_the_cycles_give_no_growth": {"left_on_each_nm2": {"Si*": 15, "Cl*": 0.56}, "most_limiting_step": "None was found within a few cycles, but making SiCl2* → SiCl2(g) ten times faster both ways helps later. Over the last 20 of 200 more cycles the mean growth is 6.8e-07 with that haste, and 3.4e-07 without. No other step was followed so long."}}, "rev-vdW-DF2, if every adsorbate crowds every other": {"50 to 650 °C": "no growth of HfSi"}, "rev-vdW-DF2, if a metal atom can join or leave the film with one halogen, as at a kink": {"50 °C": "no growth of HfSi, with solid C favoured", "75 °C": "no growth of HfSi, with solid SiC favoured", "100 °C": "no growth of HfSi, with solid Si3N4 favoured", "125 to 350 °C": "no growth of HfSi, with solid SiC favoured", "375 to 600 °C": "no growth of HfSi, with solid C favoured", "625 to 650 °C": "self-limited growth, off the film's composition, with solid C favoured"}}, "one_simulated_cycle": {"about": "Cycle 100 of rev-vdW-DF2's simulation at 400 °C, on each nm². Only the largest amounts are given.", "doses": [{"dose": "HfCl4", "gases_given_off_less_taken_up": {"HfCl4(g)": -0.099}, "left_after_its_purge": {"Si*": 15, "HfCl3*": 1.3, "C2*": 1.1, "Cl*": 0.1}, "change_in_solids": {}}, {"dose": "SiH3N(CH3)2", "gases_given_off_less_taken_up": {"HfCl4(g)": 0.099, "H2(g)": 0.025, "HCN(g)": 0.0063, "SiH3N(CH3)2(g)": -0.0062}, "left_after_its_purge": {"Si*": 15, "HfCl3*": 1.2, "C2*": 1.1}, "change_in_solids": {}}], "atoms_still_piling_up_in_each_cycle": {"C": 0.0061}}, "simulated_window_up_to_400_°C": {"rev-vdW-DF2": "none", "r²SCAN+rVV10": "none", "optB88-vdW": "none", "RPBE": "none", "agreement": "No functional has one.", "rev-vdW-DF2, if every adsorbate crowds every other": "none", "rev-vdW-DF2, if the steps whose tops weren't found have no barrier": "none", "rev-vdW-DF2, if a metal atom can join or leave the film with one halogen, as at a kink": "none"}}